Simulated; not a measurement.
{"formula": "ScMn2B6", "space_group": "Immm", "property": "magnetic ground state among collinear orders", "method": {"name": "r²SCAN", "program": "dft", "known_error": "On metals of V to Ni other than oxides and halides in our tests, it told rightly whether a magnet has a net moment or is an antiferromagnet in 82 of 96, made strong magnets' net moments 14% too large on average, and gave moments to 13 of 22 that have no magnetic order. Its competing phases and elements may have used any of our builds. Put on one zero, their energies agreed within 0.13 meV per atom in nine of ten, but about one magnetic run in fifty ended in another state."}, "notes": ["The moments are spins alone, and a site's is that within a sphere whose radius is about 0.4 of its atom's shortest bond.", "A label such as B1 counts that element's sites, in the structure's order.", "Plain r²SCAN's moments in the antiferromagnetic metals that we tested were about right where the measured ones are large, but 1 to 2 μB too high where those are about 2 μB or less. Plain r²SCAN also gives moments, small or large, to many metals that have no magnetic order."], "caution": "Some of these results are doubtful; see the notes after them.", "structure": {"cell": {"a": 3.039, "b": 6.264, "c": 8.237}, "sites": [["Sc", "2a", 0, 0, 0], ["Mn", "4j", 0.5, 0, 0.3461], ["B", "4h", 0, 0.1485, 0.5], ["B", "8l", 0, 0.2396, 0.3047]], "relaxed_in": "r²SCAN", "starting_structure": "a calculated one from the Alexandria database"}, "values": {"magnetic_order": "antiferromagnetic", "kind_of_order_is_decided_in_this_method": true, "net_moment_μB_per_formula_unit": 0.0, "site_moments_μB": {"Sc": [0.04, -0.04], "Mn": [1.78, -1.78], "B1": [0.03, -0.03]}, "list_of_orders": [{"order": "the ground state's order (spins opposed in none of the Mn–Mn pairs at 2.55 Å, none at 3.03 Å and all at 3.80 Å)", "energy_meV_per_magnetic_atom": -123}, {"order": "spins opposed in none of the Mn–Mn pairs at 2.55 Å, none at 3.03 Å and half at 3.80 Å", "energy_meV_per_magnetic_atom": -55}, {"order": "spins opposed in all of the Mn–Mn pairs at 2.55 Å, none at 3.03 Å and all at 3.80 Å (1.4 μB on Mn)", "energy_meV_per_magnetic_atom": -27}, {"order": "spins opposed in all of the Mn–Mn pairs at 2.55 Å, none at 3.03 Å and half at 3.80 Å (1.3 μB on Mn)", "energy_meV_per_magnetic_atom": -15.5}, {"order": "parallel spins (1.4 μB on Mn)", "energy_meV_per_magnetic_atom": 0}]}, "ground_state": {"method": "r²SCAN", "program": "dft", "energy_above_hull_meV_per_atom": 66}, "notes_on_the_results": {"notes": ["By their coarse meshes of k-points, the list's energies can be several meV off.", "Spins are parallel out to 3.04 Å, and opposed in all of the Mn–Mn pairs at 3.82 Å and in none at 3.96 Å. The spins form alternating (010) layers, 3.1 Å apart.", "This is the lowest state found from 16 collinear starts. The list's distances and energies, per Mn, are from rougher runs with fewer k-points, on the structure relaxed from parallel spins. With the two compared states relaxed and with the full k-points, this state lies 128 meV per Mn below parallel spins. The list leaves out further states, from +5.6 up."]}}